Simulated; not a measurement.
{"material": "amorphous SiO₂/largely crystalline HfO₂ with an oxide layer of 75% P and 25% Nd", "family": "dipole layers between amorphous silica and largely crystalline hafnia", "design": {"dopant": "P", "codopant": "Nd", "share": 25}, "added_cations_1e14_per_cm2": {"Nd": 1.81, "P": 5.44}, "method": "Learned potentials made this structure. NEP89 quenched the two films, and PET-MAD relaxed them, and then, with every mass set to 25 u, melted the middle of the stack at 5000 K, held it at 3200 K for 4.5 ps, cooled it to 1400 K in 9 ps and then to 100 K, and relaxed it. r²SCAN in our DFT code at 500 eV (PAW, Γ point, dipole correction) then relaxed it for up to 12 steps, towards 0.12 eV/Å. Atoms tagged 0 stayed where the potentials put them, and those tagged 2 moved as one body. The undoped stacks' and crystalline oxides' values were calculated beforehand in our DFT code, with the same PAW files. A threshold shift is the vacuum step of a blank, which is the same stack with a layer of HfO₂, less this stack's. The learned potential is poor for open 4f shells, so it melted La in place of Nd, and only the DFT relaxation tells the two apart. There Nd is trivalent, with its 4f electrons held in the core, so their levels are left out of the gap. In trials with P alone, no chain of bonds joined the silica to the hafnia in 3 of 16 cells. The shift of such a cell is that of two separate faces with the oxide between them, and not of a bonded gate stack.", "check_against_measurements": "This method missed its check: for six elements, differences between mean shifts were 0.32 V off, where 0.25 was allowed and predicting no change gives 0.44. That supports a large change's direction, and not its size. The other quantities are unchecked. No measured shift was compared for Nd. No measured shift was compared for P.", "limits": "There is no silicon channel, gate metal or fixed charge, and the layer was put at the interface by hand. The potentials have no explicit long-range electrostatics. PET-MAD's energies favour large dipoles more than r²SCAN's do, so it probably exaggerates differences between layers. The slab's free faces can set its gap. The melt's height is fixed by an assumed volume for each oxide, which the added thickness mostly repeats.", "note": "This is one small glass. Its step scatters from glass to glass by 0.6 to 1.2 V, depending on the layer, so only the mean of many is a prediction. A state's shares are as our DFT code divides it among the atoms, and another division would give other shares.", "caution": "Some of these results are doubtful; see the notes after them.", "zero_of_the_shifts": "The blank only adds HfO₂ to HfO₂, which should shift nothing, yet its vacuum step lies 0.26 ± 0.05 V from that of the stack with no layer, for an unknown cause. So the zero of these shifts is unsure by about that much, and those from the blank were mostly more negative than the measured ones.", "threshold_shift_of_all_cells_V": {"mean": -0.706, "standard_error": 0.099, "cells": 126, "mean_from_the_stack_with_no_layer": -0.432}, "r2SCAN": {"vacuum_step_hafnia_less_silica_eV": -0.667, "slab_gap_eV": 4.354, "highest_filled_state_shares": {"Si": 0.0, "O": 0.95, "Hf": 0.05, "P": 0.0, "Nd": 0.01}, "lowest_empty_state_shares": {"Si": 0.0, "O": 0.4, "Hf": 0.42, "P": 0.02, "Nd": 0.16}, "threshold_shift_V": -1.25, "largest_force_left_eV_per_angstrom": 0.24, "dopants": {"Nd": {"effective_coordination_number": 5.48, "oxygen_bond_angstrom": 2.377, "share_of_its_oxygens_on_Si": 0.17, "share_of_its_oxygens_on_Hf": 0.67}, "P": {"effective_coordination_number": 3.91, "oxygen_bond_angstrom": 1.536, "share_of_its_oxygens_on_Si": 0.1, "share_of_its_oxygens_on_Hf": 0.62}}, "Si_O_Si_bridges": 45, "oxygens_on_one_Si": 6, "O_O_bonds": 0}, "structure_from_the_learned_potentials": {"cell_angstrom": [10.5, 10.5, 30.0], "elements": "Si Si O O Si O Si O O O O O Si O O O Si O O O O Si O O Si O O O O O Si O O O O O O Si O O Si O O O Si O O O O O O Si O Si O O O Si O Si Si O Si Si Si Si Si O Si O Si O O O O Hf O Hf O O Hf O O Hf Hf Hf O Hf Hf O Hf O O O O O O O O Hf Hf O O O Hf Hf O Hf O O O O O Hf O O Hf Hf O O O Hf O O O O O Hf O O O Hf Hf O O O O Hf Hf Hf O O O O O O O P O O P P O O O O Nd P O O P O O O Nd O O P O O", "tags": "11101100101010010100111100111001100011101110011100100000011110100000011022212222111112112111122221212221221222112112221111211121112221221121212111111111111111111111111111", "positions_angstrom": [[10.251, 7.144, 11.529], [9.85, 4.178, 11.44], [10.201, 5.62, 12.086], [8.092, 8.083, 7.75], [0.214, 2.848, 9.052], [9.137, 8.03, 12.325], [3.524, 4.917, 7.776], [3.116, 3.634, 6.832], [1.44, 9.996, 9.78], [4.098, 6.416, 5.284], [4.116, 3.411, 11.431], [0.769, 2.7, 5.855], [0.406, 1.723, 13.225], [2.774, 8.664, 6.254], [2.64, 6.227, 7.417], [7.693, 1.261, 9.616], [5.498, 5.743, 5.916], [0.252, 4.118, 10.062], [1.29, 6.825, 5.328], [4.812, 10.078, 5.848], [3.512, 8.687, 10.644], [4.274, 4.813, 10.624], [0.162, 5.799, 19.089], [3.404, 0.872, 10.634], [6.309, 0.128, 6.042], [5.06, 5.32, 7.423], [2.412, 9.047, 15.305], [1.321, 7.575, 11.649], [3.338, 4.624, 9.324], [6.863, 2.955, 7.486], [2.055, 2.389, 6.811], [5.322, 2.09, 9.475], [1.78, 2.051, 13.928], [10.346, 6.828, 7.669], [1.585, 2.335, 8.369], [8.13, 5.674, 8.763], [0.596, 0.477, 12.185], [8.035, 0.043, 10.62], [7.164, 9.155, 10.6], [6.619, 6.899, 5.86], [0.3, 0.254, 10.61], [10.35, 1.684, 10.059], [7.242, 6.634, 11.218], [3.594, 10.123, 8.283], [2.75, 7.057, 6.023], [8.274, 4.207, 10.974], [5.82, 4.91, 10.133], [9.73, 7.286, 10.007], [6.418, 1.572, 5.283], [9.166, 7.465, 5.428], [6.658, 8.626, 13.051], [3.431, 10.082, 6.677], [10.021, 4.987, 5.918], [7.791, 7.989, 6.143], [2.642, 0.963, 6.313], [6.151, 4.342, 5.309], [6.517, 0.387, 7.627], [2.945, 7.557, 11.673], [9.088, 9.22, 15.007], [3.048, 10.031, 9.81], [4.6, 1.924, 10.944], [9.66, 3.036, 7.838], [7.373, 5.351, 10.228], [9.029, 7.041, 8.59], [10.364, 6.546, 6.058], [6.956, 3.012, 5.852], [6.589, 1.735, 8.513], [8.534, 3.008, 5.456], [9.867, 3.431, 6.263], [10.154, 2.996, 12.518], [7.562, 8.095, 11.817], [7.341, 9.453, 5.59], [6.037, 7.403, 24.711], [8.43, 9.152, 22.704], [3.23, 0.402, 24.658], [3.498, 5.628, 20.567], [5.708, 2.153, 22.9], [9.846, 0.399, 23.189], [6.037, 0.403, 24.711], [3.18, 9.154, 22.701], [6.021, 0.084, 18.153], [9.451, 2.123, 18.98], [9.813, 7.71, 21.078], [0.248, 3.835, 19.398], [7.086, 5.511, 20.558], [7.181, 9.152, 24.288], [2.235, 7.225, 20.327], [3.113, 2.368, 20.595], [4.595, 7.403, 23.184], [4.451, 7.455, 21.182], [0.504, 7.62, 19.533], [1.961, 4.159, 20.464], [7.972, 0.533, 12.167], [5.708, 5.652, 22.899], [3.179, 2.154, 22.702], [0.788, 0.4, 24.714], [3.179, 5.656, 22.702], [1.495, 9.603, 19.805], [8.478, 3.904, 24.663], [8.277, 9.121, 20.618], [1.933, 5.65, 24.289], [6.037, 3.904, 24.713], [0.458, 9.151, 22.901], [5.377, 5.728, 19.663], [7.182, 5.652, 24.289], [1.932, 2.15, 24.289], [7.906, 5.142, 18.712], [7.182, 2.152, 24.29], [0.787, 3.901, 24.717], [3.228, 3.903, 24.657], [7.248, 7.542, 20.233], [0.547, 8.18, 16.948], [8.429, 2.154, 22.705], [8.904, 8.491, 16.901], [9.46, 9.053, 18.834], [3.229, 7.403, 24.66], [9.845, 7.4, 23.189], [4.596, 3.904, 23.185], [9.686, 0.358, 20.946], [6.978, 3.545, 20.709], [4.359, 3.852, 21.177], [6.449, 0.08, 13.335], [0.457, 5.651, 22.902], [2.92, 3.512, 16.618], [4.617, 0.32, 16.907], [1.446, 1.923, 19.452], [0.457, 2.151, 22.904], [0.188, 0.468, 18.99], [5.384, 1.287, 12.196], [7.204, 0.335, 19.977], [0.789, 7.4, 24.714], [1.934, 9.149, 24.288], [9.845, 3.9, 23.19], [7.005, 8.98, 17.365], [8.478, 7.403, 24.664], [8.478, 0.401, 24.662], [3.969, 0.509, 20.981], [3.374, 9.088, 20.53], [4.597, 0.404, 23.186], [8.246, 2.095, 20.591], [5.707, 9.154, 22.898], [4.876, 9.219, 19.131], [8.429, 5.655, 22.704], [5.26, 4.312, 17.268], [4.572, 7.68, 15.444], [2.882, 8.222, 17.666], [3.689, 6.128, 11.411], [1.878, 8.981, 16.844], [7.531, 0.669, 14.976], [3.98, 2.804, 18.764], [8.976, 0.247, 15.292], [3.759, 3.952, 17.781], [3.328, 7.937, 13.249], [9.802, 4.21, 17.325], [9.67, 3.715, 21.028], [5.634, 2.722, 15.389], [5.145, 7.286, 17.834], [3.811, 8.604, 14.556], [1.566, 10.446, 17.18], [7.489, 4.216, 16.376], [8.544, 5.011, 17.335], [6.652, 2.17, 17.674], [8.582, 6.449, 16.733], [9.485, 9.908, 10.307], [3.357, 1.5, 15.444], [4.477, 9.939, 14.204], [3.284, 5.281, 18.367], [6.276, 3.213, 16.643], [9.935, 1.12, 14.481], [9.256, 0.255, 16.814]]}, "structure_after_r2SCAN": {"cell_angstrom": [10.5, 10.5, 30.0], "elements": "Si Si O O Si O Si O O O O O Si O O O Si O O O O Si O O Si O O O O O Si O O O O O O Si O O Si O O O Si O O O O O O Si O Si O O O Si O Si Si O Si Si Si Si Si O Si O Si O O O O Hf O Hf O O Hf O O Hf Hf Hf O Hf Hf O Hf O O O O O O O O Hf Hf O O O Hf Hf O Hf O O O O O Hf O O Hf Hf O O O Hf O O O O O Hf O O O Hf Hf O O O O Hf Hf Hf O O O O O O O P O O P P O O O O Nd P O O P O O O Nd O O P O O", "tags": "11101100101010010100111100111001100011101110011100100000011110100000011022212222111112112111122221212221221222112112221111211121112221221121212111111111111111111111111111", "positions_angstrom": [[10.287, 7.235, 11.495], [9.872, 4.301, 11.337], [10.233, 5.712, 12.022], [8.092, 8.083, 7.75], [0.225, 2.887, 9.037], [9.179, 8.098, 12.307], [3.524, 4.917, 7.776], [3.116, 3.634, 6.832], [1.488, 10.084, 9.811], [4.098, 6.416, 5.284], [4.118, 3.447, 11.448], [0.769, 2.7, 5.855], [0.567, 1.947, 13.061], [2.774, 8.664, 6.254], [2.64, 6.227, 7.417], [7.741, 1.267, 9.554], [5.498, 5.743, 5.916], [0.252, 4.223, 9.949], [1.29, 6.825, 5.328], [4.812, 10.078, 5.848], [3.554, 8.686, 10.598], [4.266, 4.838, 10.614], [0.278, 6.272, 18.583], [3.532, 0.845, 10.682], [6.309, 0.128, 6.042], [5.06, 5.32, 7.423], [2.522, 9.197, 15.103], [1.35, 7.666, 11.607], [3.347, 4.594, 9.315], [6.863, 2.955, 7.486], [2.055, 2.389, 6.811], [5.378, 2.119, 9.526], [2.004, 2.315, 13.53], [10.346, 6.828, 7.669], [1.585, 2.335, 8.369], [8.13, 5.674, 8.763], [0.602, 0.563, 12.189], [8.065, 0.061, 10.571], [7.204, 9.17, 10.563], [6.619, 6.899, 5.86], [0.323, 0.323, 10.62], [10.364, 1.75, 10.069], [7.258, 6.682, 11.222], [3.594, 10.123, 8.283], [2.75, 7.057, 6.023], [8.282, 4.267, 10.955], [5.813, 4.954, 10.142], [9.729, 7.353, 9.985], [6.418, 1.572, 5.283], [9.166, 7.465, 5.428], [6.765, 8.714, 13.064], [3.431, 10.082, 6.677], [10.021, 4.987, 5.918], [7.791, 7.989, 6.143], [2.642, 0.963, 6.313], [6.151, 4.342, 5.309], [6.517, 0.387, 7.627], [2.97, 7.588, 11.647], [9.401, 9.704, 14.705], [3.091, 10.051, 9.823], [4.655, 1.966, 10.987], [9.66, 3.036, 7.838], [7.364, 5.398, 10.232], [9.029, 7.041, 8.59], [10.364, 6.546, 6.058], [6.956, 3.012, 5.852], [6.589, 1.735, 8.513], [8.534, 3.008, 5.456], [9.867, 3.431, 6.263], [10.232, 3.134, 12.36], [7.605, 8.144, 11.809], [7.341, 9.453, 5.59], [6.09, 7.89, 24.106], [8.482, 9.639, 22.098], [3.282, 0.89, 24.053], [3.631, 6.092, 19.972], [5.761, 2.64, 22.295], [9.899, 0.886, 22.584], [6.089, 0.891, 24.106], [3.233, 9.641, 22.096], [6.278, 0.602, 17.413], [9.582, 2.636, 18.438], [9.747, 8.102, 20.53], [0.38, 4.309, 18.85], [7.377, 5.919, 20.002], [7.234, 9.639, 23.683], [2.297, 7.674, 19.97], [3.254, 2.832, 19.964], [4.648, 7.89, 22.579], [4.599, 7.996, 20.472], [0.621, 8.065, 19.116], [2.108, 4.634, 19.846], [7.938, 0.595, 12.09], [5.761, 6.139, 22.294], [3.232, 2.641, 22.097], [0.84, 0.887, 24.109], [3.232, 6.143, 22.097], [1.536, 10.084, 19.383], [8.53, 4.391, 24.058], [8.292, 9.593, 20.02], [1.985, 6.137, 23.684], [6.089, 4.391, 24.108], [0.51, 9.639, 22.296], [5.611, 6.115, 19.226], [7.235, 6.139, 23.684], [1.985, 2.638, 23.684], [8.179, 5.484, 18.145], [7.234, 2.639, 23.684], [0.84, 4.388, 24.112], [3.28, 4.39, 24.052], [7.34, 8.012, 19.37], [0.764, 8.497, 16.77], [8.482, 2.641, 22.1], [9.106, 8.838, 16.524], [9.571, 9.489, 18.397], [3.282, 7.89, 24.055], [9.898, 7.888, 22.584], [4.649, 4.391, 22.58], [9.72, 0.843, 20.39], [7.054, 4.018, 20.16], [4.45, 4.321, 20.585], [6.53, 0.156, 13.376], [0.51, 6.138, 22.297], [3.356, 4.016, 15.92], [4.989, 0.914, 16.038], [1.573, 2.397, 18.876], [0.509, 2.638, 22.299], [0.286, 0.939, 18.472], [5.41, 1.492, 12.339], [7.339, 0.837, 19.315], [0.842, 7.888, 24.109], [1.986, 9.637, 23.683], [9.898, 4.388, 22.585], [7.194, 9.372, 16.782], [8.531, 7.89, 24.058], [8.531, 0.888, 24.056], [4.061, 0.984, 20.416], [3.468, 9.601, 19.869], [4.649, 0.891, 22.581], [8.333, 2.569, 19.989], [5.76, 9.641, 22.293], [5.086, 9.951, 18.519], [8.482, 6.142, 22.099], [5.598, 4.822, 16.746], [4.749, 7.998, 15.328], [3.094, 8.781, 17.544], [3.655, 6.139, 11.37], [2.048, 9.365, 16.618], [7.706, 1.023, 14.814], [4.177, 3.284, 18.148], [9.181, 0.687, 15.095], [4.068, 4.451, 17.166], [3.402, 7.912, 13.196], [10.133, 4.652, 16.751], [9.72, 4.262, 20.447], [6.028, 3.353, 14.75], [5.494, 7.833, 17.673], [3.901, 8.776, 14.388], [1.661, 10.818, 16.798], [7.844, 4.68, 15.787], [8.861, 5.43, 16.785], [6.919, 2.684, 17.079], [8.877, 6.867, 16.213], [9.531, 9.954, 10.296], [3.952, 2.219, 14.547], [4.482, 10.06, 13.814], [3.557, 5.76, 17.77], [6.593, 3.759, 16.068], [10.122, 1.641, 14.397], [9.405, 0.684, 16.607]]}, "notes_on_the_results": {"known_limit": "Where our DFT code holds a lanthanide's 4f shell in the core, it uses pslibrary's PAW files with an added f projector. That projector was set by agreement with VASP, so a repeat in VASP isn't wholly independent. "}, "run_times": ["melt and quench of 2 cells with the learned potential PET-MAD, 64 runs (170 atoms): 2,519 to 5,143 s each on 4 vCPUs (AMD EPYC, Intel Xeon).", "r²SCAN relaxation in our DFT code, 127 runs (170 atoms): 147 to 1,183 s each on 16 vCPUs (AMD EPYC, Intel Xeon).", "HSE06 single point in our DFT code, 4 runs (170 atoms): 701 to 963 s each on 16 vCPUs (Intel Xeon).", "r²SCAN relaxation in our DFT code (170 atoms): 905 s on 16 vCPUs (Intel Xeon)."]}